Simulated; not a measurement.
{"formula": "SrGaOsO5", "space_group": "C2/c", "property": "band gap", "method": {"name": "HSE06, without phonons or spin–orbit coupling", "program": "dft", "known_error": "In our one test on a magnet of a 4d or 5d metal HSE06's gap was about 2 eV wider than the measured one, and in 44 magnetic insulators of 3d metals it missed by 0.7 eV on average."}, "notes": ["Whether the gap is direct is judged in the zone of the magnetic cell, which is twice as large as the crystal's primitive cell and folds its bands.", "Excitations within a partly filled d shell can absorb light far below this gap.", "Spin–orbit coupling, which is left out, may change this gap.", "The remaining notes are on the crystal's structure and ground state.", "The magnetic orders were compared without spin–orbit coupling, which is strong on Os, and can change which is lowest.", "r²SCAN can choose the wrong magnetic order, or give one to a crystal that really has none."], "caution": "The crystal's structure or ground state is in some doubt; see the notes after the results.", "values": {"band_gap_eV": 2.5, "gap_type": "indirect", "least_direct_gap_eV": 2.59, "band_gap_with_spin_orbit_eV": null}, "structure": {"cell": {"a": 6.808, "b": 9.193, "c": 7.308, "beta": 113.89}, "sites": [["Sr", "4e", 0, 0.3337, 0.25], ["Ga", "4e", 0, 0.6909, 0.25], ["Os", "4a", 0, 0, 0], ["O", "4e", 0, 0.0562, 0.25], ["O", "8f", 0.0995, 0.1998, 0.5952], ["O", "8f", 0.199, 0.4372, 0.9218]], "relaxed_in": "r²SCAN", "starting_structure": "a calculated one from the Alexandria database"}, "ground_state": {"method": "r²SCAN", "program": "dft", "energy_above_hull_meV_per_atom": 0, "band_gap_eV": 1.29, "band_gap_with_spin_orbit_eV": 0.96, "magnetic_order": "antiferromagnetic"}, "notes_on_the_results": {"notes": ["HSE06 with spin–orbit coupling isn't set up here for magnets. The change that the coupling makes in r²SCAN would leave a gap of 2.17 eV, but what it does to this partly filled shell there needn't hold in HSE06.", "The remaining notes are on the crystal's structure and ground state.", "The ground state's band edges weren't searched for again with spin–orbit coupling, so its gap with that may be too wide."]}, "run_times": {"this_property": ["HSE06 single point with band energies (32 atoms, 3×3×3 k-mesh, bands at 9 k-points, spin-polarised): 1.9 min on 16 vCPUs (Intel Xeon)."]}}